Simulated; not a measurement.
{"formula": "BaBr2", "space_group": "Pnma", "property": "refractive index and optical absorption", "method": {"name": "r²SCAN+rVV10 by independent particles, moved to HSE06's gap, without excitons, local fields, phonons or spin–orbit coupling", "program": "dft", "known_error": "In our tests on 54 crystals with direct gaps over 1.2 eV, it missed the refractive index measured below the gap by 3% on average, while Abbe numbers were about a quarter too high, and absorption near the edge was often only half the measured."}, "notes": ["The onsets rest on HSE06's gap, which is too narrow in such halides, and leave out excitons, which lower a real edge and so take back part of that error. In our tests on five, that gap lay from 1.5 eV under the measured edge of absorption to 0.3 above it.", "The remaining notes are on the crystal's structure and ground state.", "The gap of a halide in r²SCAN+rVV10 is typically 25 to 35% too narrow, by our tests."], "caution": "Some of these results are doubtful; see the notes after them.", "structure": {"cell": {"a": 8.229, "b": 4.934, "c": 9.921}, "sites": [["Ba", "4c", 0.2481, 0.25, 0.1198], ["Br", "4c", 0.0295, 0.25, 0.8294], ["Br", "4c", 0.1436, 0.25, 0.4313]], "relaxed_in": "r²SCAN+rVV10", "starting_structure": "a measured one from the Crystallography Open Database"}, "values": {"refractive_index_at_long_wavelengths": 1.88, "electronic_permittivity": 3.52, "refractive_index_at_589_nm": 1.91, "refractive_index_at_589_nm_by_polarisation": {"along a": 1.91, "along b": 1.91, "along c": 1.92}, "birefringence_at_long_wavelengths": 0.013, "birefringence_at_589_nm": 0.014, "abbe_number": 34, "onset_of_direct_absorption_at_1_per_μm_eV": 5.9, "onset_above_band_gap_eV": 0.56, "onset_of_direct_absorption_at_10_per_μm_eV": 6.3, "direct_absorption_at_589_nm_per_μm": 0, "efficiency_of_an_ideal_solar_cell_0.5_μm_thick_by_direct_absorption_percent": 0.0}, "measured": ["Measured: refractive index 1.75 (at 589 nm, 298 K).", "Measured: refractive index 1.793 (at 589 nm).", "Measured: refractive index 1.75 (orthorhombic, at 589 nm).", "Measured: refractive index 1.75 (single value)."], "ground_state": {"method": "r²SCAN+rVV10", "program": "dft", "energy_above_hull_meV_per_atom": 0, "magnetic_order": "none"}, "notes_on_the_results": {"notes": ["Every transition is moved up by 0.68 eV, which makes the least direct gap 5.34 eV, as in HSE06. That is also its band gap.", "The transition across r²SCAN+rVV10's least direct gap, at Γ, is forbidden or nearly so: its Kane energy 2|p|²/m is under 0.01 eV. The first transition at that point whose mean Kane energy is 1 eV or more lies 0.55 eV higher.", "Direct absorption that is under 1 per μm, but can still matter in a thick piece, begins at the least direct gap of 5.34 eV.", "The polarisations' onsets lie close together: their spread, from where one reaches 1 per μm to where all do, is 0.06 eV.", "Up to 12 eV, the mean ε₂, smoothed by 0.1 eV, has peaks of 8.1 at 7.6 eV and 3.4 at 10.3 eV.", "Spin–orbit coupling, which is left out, narrows the least direct gap by 0.18 eV, and may move the onsets by as much."]}, "run_times": {"this_property": ["HSE06 single point with band energies (12 atoms, 16 k-points, bands at 5 k-points): 17 s on 16 vCPUs (Intel Xeon).", "r²SCAN+rVV10 single point with independent-particle optics, 2 runs (12 atoms, 54 k-points): 39 s (1 k-point for the optics, 58 empty bands) and 13 min (90 empty bands, k·p interpolation between the k-points) on 4 vCPUs (AMD EPYC).", "Together these used 61 vCPU-minutes."]}}